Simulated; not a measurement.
{"formula": "Cs3Nd2HoTe6", "space_group": "C2/m", "property": "refractive index and optical absorption", "method": {"name": "r²SCAN+rVV10 by independent particles, moved to HSE06's gap, without excitons, local fields, phonons or spin–orbit coupling", "program": "our DFT code", "known_error": "We have no test with 4f electrons held in the core, and in our tests on 54 other crystals with direct gaps over 1.2 eV, it missed the refractive index measured below the gap by 3% on average."}, "notes": ["If p, d or f levels of Te form a band edge, spin–orbit coupling mixes them, which can brighten a weak or forbidden transition, though not one that parity forbids. The 4f electrons of Nd and Ho are held in the core, so every transition from or to them is missing, and the real crystal can absorb light below these onsets.", "The onsets share the error of HSE06's gap. In our tests on six semiconductors with 4f electrons in the core, HSE06's gap was narrower than the measured one, mostly an edge of absorption, by 0.35 eV on average and by up to 0.6.", "Coordinates of k are in the reciprocal axes of the conventional cell.", "The remaining notes are on the crystal's structure and ground state.", "Nd and Ho are calculated as trivalent, with their 4f electrons held in the core, so those moments and levels are left out. Their PAW files are pslibrary's, regenerated with an added f projector that was set by agreement with VASP.", "The gap in r²SCAN+rVV10 is typically 20 to 30% too narrow, by our tests.", "With spin–orbit coupling a gap in r²SCAN+rVV10 is usually too narrow, so it needn't be nearer the real one than the gap without.", "The ground state's values with spin–orbit coupling are our DFT code's without it, plus the changes that VASP finds in r²SCAN, since our DFT code can't add it with our PAW files that hold 4f electrons in the core."], "caution": "Some of these results are doubtful; see the notes after them.", "values": {"refractive_index_at_long_wavelengths": 2.48, "electronic_permittivity": 6.14, "refractive_index_at_589_nm": 2.79, "refractive_index_at_589_nm_by_polarisation": {"perpendicular to the ab plane": 2.63, "along b": 2.87, "along a": 2.88}, "birefringence_at_long_wavelengths": 0.127, "birefringence_at_589_nm": 0.247, "abbe_number": null, "onset_of_direct_absorption_at_1_per_μm_eV": 2.66, "onset_above_band_gap_eV": 0.78, "onset_of_direct_absorption_at_10_per_μm_eV": 2.76, "direct_absorption_at_589_nm_per_μm": 0, "efficiency_of_an_ideal_solar_cell_0.5_μm_thick_by_direct_absorption_percent": 6.6}, "structure": {"cell": {"a": 7.923, "b": 13.723, "c": 9.256, "beta": 106.59}, "sites": [["Cs", "2a", 0, 0, 0], ["Cs", "4g", 0, 0.33, 0], ["Nd", "4h", 0, 0.1663, 0.5], ["Ho", "2d", 0, 0.5, 0.5], ["Te", "4i", 0.2409, 0, 0.6959], ["Te", "8j", 0.227, 0.3377, 0.6943]], "relaxed_in": "r²SCAN+rVV10", "starting_structure": "a calculated one from the Alexandria database"}, "ground_state": {"method": "r²SCAN+rVV10", "program": "our DFT code", "energy_above_hull_meV_per_atom": 3, "magnetic_order_without_4f_moments": "none"}, "notes_on_the_results": {"notes": ["Every transition is moved up by 0.42 eV, which makes the least direct gap 2.45 eV, as in HSE06. The band gap in HSE06 is 1.88 eV, and without phonons nothing is absorbed between the two.", "The transition across r²SCAN+rVV10's least direct gap, at a point near k = (0.51, 0.33, −0.45), is forbidden or nearly so: its Kane energy 2|p|²/m is under 0.01 eV. The first transition at that point whose mean Kane energy is 1 eV or more lies 0.26 eV higher.", "The polarisations' onsets lie close together: their spread, from where one reaches 1 per μm to where all do, is 0.05 eV.", "Up to 9 eV, the mean ε₂, smoothed by 0.1 eV, has peaks of 9.9 at 3.1 eV and 9.1 at 5.1 eV.", "The mean index rises by 0.4638 from 656 to 486 nm, for an Abbe number of 3.9, which doesn't count, since the crystal absorbs at or near those wavelengths.", "Sunlight (AM1.5G) offers 17.5 mA/cm² above the band gap of 1.88 eV, of which a film 500 nm thick on a mirror, with no reflection at its front, absorbs 4.6 by direct transitions. With only the radiative loss of a perfect absorber with that gap, a film's efficiency would be 6.6%. With so indirect a gap a real film also absorbs with a phonon's help, as silicon does, and could be far more efficient.", "Spin–orbit coupling, which is left out, narrows the least direct gap by an estimated 0.12 eV, and may move the onsets by as much.", "The remaining notes are on the crystal's structure and ground state.", "The ground state's band edges weren't searched for again with spin–orbit coupling, so its gap with that may be too wide."]}, "run_times": {"this_property": ["Our DFT code, HSE06 single point with band energies (12 atoms, 3×3×3 k-mesh, bands at 8 k-points): 7.9 min on 16 vCPUs (Intel Xeon).", "Our DFT code, r²SCAN+rVV10 single point with independent-particle optics (12 atoms, 40 k-points, 20-point k-mesh for the optics, 174 bands, k·p interpolation between the k-points): 3.2 min on 4 vCPUs (Intel Xeon).", "Our DFT code, r²SCAN+rVV10 single point with independent-particle optics (12 atoms, 40 k-points, 1 k-point for the optics, 42 empty bands): 55 s on 4 vCPUs (Intel Xeon).", "Together these used 2.4 vCPU-hours."]}}